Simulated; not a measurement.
{"formula": "ZnMnSe2", "space_group": "P3m1", "property": "piezoelectric response", "method": {"name": "r²SCAN, from the Berry phases and stresses of strained cells, the Born charges and the vibrations at Γ, at 0 K, with those charges from Berry phases, and with the electronic permittivity in PBEsol+U (U = 3.9 eV on Mn), in its magnetic order and averaged over that order's domains", "program": "dft", "known_error": "In our tests of r²SCAN on three crystals like wurtzite, d₃₃ was 2 to 20% from the measured one, and a soft crystal's coefficients, or those whose electrons' and atoms' parts largely cancel, can be much further off; none of those tests was on a magnet."}, "notes": ["The coefficients are the independent ones of one structural domain, in Voigt's notation, with x along a and y in the plane of a and b. e is for a held strain, and d for a free crystal. Both change sign in the inverted crystal.", "The remaining notes are on the crystal's structure and ground state.", "r²SCAN can choose the wrong magnetic order, or give one to a crystal that really has none."], "caution": "Some of these results are doubtful; see the notes after them.", "values": {"largest_longitudinal_e_C_per_m2": 0.12, "largest_longitudinal_d_pC_per_N": 2.9, "largest_shear_d_pC_per_N": 5.2, "size_of_hydrostatic_d_pC_per_N": 0.5, "largest_longitudinal_g_mV_m_per_N": 34.2, "largest_thickness_coupling_k2_percent": 0.2, "largest_shear_thickness_coupling_k2_percent": 0.4, "largest_clamped_film_e31f_C_per_m2": 0.12, "largest_harvesting_figure_GPa": 0.17, "e_C_per_m2": {"e15": 0.06, "e22": -0.07, "e31": 0.06, "e33": -0.07}, "d_pC_per_N": {"d15": 3.7, "d22": -1.8, "d31": 0.9, "d33": -1.3}, "elastic_constants_GPa": {"C11": 84.4, "C12": 43.2, "C13": 40.3, "C33": 107, "C44": 17.1, "C14": -0.2}}, "structure": {"cell": {"a": 4.05, "c": 6.728}, "sites": [["Zn", "1a", 0, 0, 0], ["Mn", "1b", "1/3", "2/3", 0.4983], ["Se", "1a", 0, 0, 0.6341], ["Se", "1b", "1/3", "2/3", 0.1205]], "relaxed_in": "r²SCAN", "starting_structure": "a calculated one from the Alexandria database"}, "ground_state": {"method": "r²SCAN", "program": "dft", "energy_above_hull_meV_per_atom": 15, "magnetic_order": "antiferromagnetic"}, "notes_on_the_results": {"notes": ["Those differ slightly, which adds to the error of any difference between the runs, and can by itself fail a check.", "Perturbation theory here doesn't take r²SCAN with spin, so the electronic permittivity, on which k² and g rest in part, is PBEsol+U's. HSE06 gave no electronic permittivity. The response to a field didn't converge with the k-points of our usual mesh, and no finer one was run. So PBEsol stood in for HSE06, with a U of 3.9 eV on Mn. In our tests PBEsol+U's value was 8 to 34% above HSE06's in seven magnets, and 81% in one with a narrow gap, so it doesn't compare well with another crystal's in HSE06.", "The longitudinal e is largest in size along (x, y, z) = (0.00, −0.92, 0.38), at +0.12 C/m². Of that, −0.34 comes from the electrons with the atoms held, and +0.46 from the atoms' shifts, to which the vibration at 223 cm⁻¹ (58% Mn and 42% Se, by kinetic energy) gives +0.43.", "A plate's most nearly longitudinal thickness vibration has a coupling k² of up to 0.2%, with the plate's normal along (x, y, z) = (0.00, −0.92, 0.39). Along it, the static permittivity with the cell held is 9.4, and the stiffness against stretching is 82 GPa. A shear thickness vibration's k² is up to 0.4%, with the normal along (x, y, z) = (0.42, 0.86, 0.30). Its motion is along (x, y, z) = (0.65, −0.50, 0.57), with an e of 0.08 C/m² in size and a stiffness at zero field of 20.2 GPa. The static permittivity along that normal is 9.4.", "In a film that its substrate holds in the plane, the transverse coefficient e₃₁,f, which is the charge on its faces for a stretch in the plane, is up to 0.12 C/m² in size, with the film's normal along (x, y, z) = (0.71, 0.60, 0.37). With that normal, e₃₁,f is −0.12 C/m² for a stretch along (x, y, z) = (−0.01, −0.51, 0.86), against −0.09 for one across that. Of the −0.12, +0.61 comes from the electrons with the atoms held, and −0.73 from the atoms' shifts, to which the vibration at 223 cm⁻¹ (58% Mn and 42% Se, by kinetic energy) gives −0.43. The harvesting figure e₃₁,f²/ε is up to 0.17 GPa, with the normal along (x, y, z) = (0.71, 0.60, 0.37), where the film's relative permittivity is 9.5.", "In size, the largest longitudinal d is 2.9 pC/N, along (x, y, z) = (0.00, −0.92, 0.39). The largest voltage coefficient g of a plate with electrodes on its faces, which is d over the free crystal's permittivity, both along its normal, is 34.2 mV m/N, along (x, y, z) = (0.00, −0.92, 0.39). The largest shear coefficient of any cut is 5.2 pC/N in size, with the field along a, and the shear in a plane that contains the field. The hydrostatic coefficient, which is the polarisation that an equal pressure on all sides gives, is 0.5 pC/N in size. For a field along the polar axis, in whichever sense gives the larger result, the least of the three principal strain coefficients is −1.1 pC/N.", "The electrons' and the atoms' parts largely cancel, so e and the figures that follow from it are rough.", "For comparison, the crystal was relaxed again and calculated wholly in PBEsol, with a U of 3.9 eV on Mn. Its volume there is 0.2% larger. Its gap on the k-mesh is then 1.45 eV. That gives a largest longitudinal e of 0.16 C/m² and d of 4.2 pC/N. That relaxation, and any run in PBEsol with phonons or Berry phases, count in this record's times, but not in its values.", "The remaining notes are on the crystal's structure and ground state.", "A non-collinear magnetic order, of which none was calculated, is likely to be lower.", "In its magnetic order, a distortion shifts atoms by up to 0.02 Å, which is averaged out in the structure that is given.", "Without a U, the gap in r²SCAN of a compound with moments on an open d shell can be several times too narrow."]}, "run_times": {"this_property": ["r²SCAN finite-difference Γ-point phonons with their ground state (16 atoms, 48 k-points, spin-polarised): 5.8 min on 16 vCPUs (AMD EPYC).", "r²SCAN single point with Berry-phase polarisation, 34 runs (16 atoms, spin-polarised): from 19 s (80 k-points) to 46 s (100 k-points) on 16 vCPUs (AMD EPYC), summing to 20 min.", "HSE06 single point (16 atoms, 16 k-points, spin-polarised): 50 s on 16 vCPUs (AMD EPYC).", "HSE06 DFPT permittivity and Born charges with their ground state (16 atoms, 16 k-points, spin-polarised): 42 min on 32 vCPUs (AMD EPYC).", "PBEsol+U single point (16 atoms, 36 k-points, spin-polarised): 22 s on 4 vCPUs (AMD EPYC).", "PBEsol+U single point, 2 runs (16 atoms, 96 k-points, spin-polarised): 16 to 18 s each on 16 vCPUs (AMD EPYC).", "PBEsol+U single point with band energies, 6 runs (16 atoms, 96 k-points, spin-polarised): from 15 s (bands at 7 k-points) to 46 s (bands at 96 k-points) on 16 vCPUs (AMD EPYC), summing to 2.9 min.", "PBEsol+U DFPT permittivity and Born charges with their ground state (16 atoms, 16 k-points, spin-polarised): 2.8 min on 16 vCPUs (AMD EPYC).", "PBEsol+U DFPT permittivity and Born charges with their ground state (16 atoms, 72 k-points, further k-points of its own for the field's response, spin-polarised): 2.6 min on 16 vCPUs (AMD EPYC).", "PBEsol+U relaxation (16 atoms, 36 k-points, spin-polarised, 4 steps): 12 s on 16 vCPUs (AMD EPYC).", "PBEsol+U DFPT Γ-point phonons, permittivity and Born charges with their ground state (16 atoms, 72 k-points, further k-points of its own for the field's response, spin-polarised): 5.8 min on 16 vCPUs (AMD EPYC).", "PBEsol+U single point with Berry-phase polarisation, 9 runs (16 atoms, 100 k-points, spin-polarised): 19 to 28 s each on 16 vCPUs (AMD EPYC), summing to 3.4 min.", "Together these used 34 vCPU-hours."]}}